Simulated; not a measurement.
{"material": "amorphous Hf₆₁Ta₁₇Zr₁₇Pb₅ oxide", "nominal_atomic_percent": {"Hf": 20.1, "O": 67.05, "Pb": 1.65, "Ta": 5.6, "Zr": 5.6}, "how_its_cells_were_made": "The learned potential PET-MAD-S 1.6 cooled 6 melts of about 100 atoms (starting temperature 4300 to 4500 K) at 95 to 98 K/ps, with its pressure corrected to DFT's, to 45% of their starting temperature, and then to 300 K in a few ps. VASP, in r²SCAN+rVV10 without spin, then relaxed each glass's atoms and volume at 0 K. Springs kept the hot anions from pairing. So fast a quench leaves more disorder than a real glass has, and the composition may really crystallise or unmix.", "cell": "Number 4 of 6. One cell's values scatter about the glass's.", "atoms_in_the_cell": {"Hf": 21, "O": 66, "Pb": 2, "Ta": 4, "Zr": 6}, "structure": {"method": "A learned potential's quench, last relaxed in r²SCAN+rVV10 by our DFT code.", "cubic_cell_side_angstrom": 10.834, "positions_angstrom": {"Hf": [[4.91, 7.84, 7.82], [0.84, 9.19, 1.68], [7.11, 10.19, 9.2], [4.66, 5.95, 0.51], [8.76, 4.07, 6.89], [1.77, 3.92, 1.01], [3.66, 4.23, 8.64], [6.8, 9.66, 5.0], [10.2, 9.27, 9.5], [4.69, 7.77, 4.05], [8.02, 6.67, 3.99], [1.32, 9.09, 6.95], [6.45, 2.58, 8.91], [1.9, 6.88, 9.99], [2.04, 6.43, 3.18], [7.37, 5.84, 9.4], [0.58, 2.07, 7.88], [10.06, 6.25, 1.38], [8.54, 1.51, 3.8], [10.02, 4.11, 9.79], [5.26, 4.78, 5.81]], "O": [[10.1, 9.28, 7.32], [5.43, 9.98, 1.55], [6.64, 8.21, 3.51], [7.58, 9.9, 0.38], [6.55, 1.3, 10.49], [0.0, 10.48, 0.18], [2.6, 6.44, 1.18], [10.69, 4.03, 7.87], [9.87, 0.42, 5.0], [2.58, 9.8, 1.05], [9.11, 5.25, 2.96], [7.48, 9.48, 7.11], [6.68, 3.9, 6.93], [1.44, 10.11, 5.23], [8.45, 8.27, 5.15], [0.71, 5.04, 2.38], [6.23, 5.91, 4.5], [2.87, 8.41, 3.28], [1.16, 5.27, 4.82], [0.62, 7.27, 6.45], [7.52, 10.56, 3.09], [0.39, 7.53, 2.82], [9.43, 2.1, 7.18], [10.43, 3.44, 0.89], [0.04, 7.88, 0.27], [2.03, 5.61, 8.42], [4.98, 3.22, 4.53], [6.98, 0.99, 7.93], [0.63, 5.36, 10.6], [5.47, 8.29, 5.9], [8.52, 8.23, 9.24], [4.41, 5.84, 7.33], [5.0, 7.19, 2.06], [4.69, 1.44, 1.75], [2.7, 1.09, 3.68], [5.28, 9.45, 8.93], [3.55, 6.2, 4.69], [4.86, 9.96, 4.17], [2.1, 2.81, 8.93], [8.83, 5.52, 10.82], [9.06, 0.0, 8.96], [4.55, 2.4, 8.45], [8.84, 3.24, 4.94], [7.4, 0.74, 5.37], [3.15, 3.91, 2.52], [8.79, 1.28, 1.59], [8.13, 3.74, 9.05], [6.8, 2.23, 2.75], [1.69, 1.9, 0.93], [3.32, 4.42, 10.65], [1.18, 2.07, 5.84], [5.64, 4.47, 1.6], [9.04, 5.84, 8.14], [6.4, 6.97, 10.78], [3.04, 8.03, 6.93], [3.89, 7.05, 9.71], [0.32, 0.04, 2.6], [3.35, 3.92, 6.5], [9.01, 5.73, 5.59], [6.78, 6.93, 7.78], [8.52, 7.47, 2.04], [5.65, 4.66, 9.54], [1.36, 0.16, 8.04], [1.23, 8.48, 8.99], [10.47, 2.02, 9.81], [10.63, 2.35, 3.3]], "Pb": [[3.69, 1.74, 6.01], [2.96, 0.73, 9.81]], "Ta": [[10.6, 1.48, 0.93], [0.89, 0.85, 4.38], [4.91, 3.15, 2.64], [6.72, 0.64, 1.51]], "Zr": [[8.82, 0.25, 6.87], [10.41, 4.27, 4.08], [6.77, 8.31, 1.43], [8.75, 7.61, 7.1], [3.7, 10.48, 2.61], [2.21, 6.05, 6.45]]}}, "density": {"method": "The volume that VASP's r²SCAN+rVV10 gave after the learned potential's quench.", "known_error": "It was 4% from the measured density (root mean square) in 45 oxide glasses and dense films.", "g_per_cm3": 8.47}, "thermal_conductivity": {"method": "Calculated by the harmonic theory of Allen and Feldman, in r²SCAN+rVV10 without spin, by our plane-wave PAW DFT code. That relaxed the cell's atoms again at its volume, to 0.003 eV/Å, and found its force constants by perturbation theory, at 500 eV and Γ. They were interpolated to 4×4×4 wavevectors, with the long-ranged forces of the Born charges. A mode's diffusivity sums its couplings to the others by the heat flux, and we gave that sum's delta function a Gaussian's standard deviation of 1.1 meV, which is four spacings of the lower half of the modes. The modes have Bose–Einstein statistics, and the structure is frozen at every temperature. Anharmonicity, the long free paths of sound waves, any electrons' heat and a film's interfaces are left out.", "known_error": "It usually reads low, and it failed its check on films. For about 55 bulk oxide glasses at room temperature, it gave a median 0.8 of the measured value, and 0.65 to 1.1 for eight in ten. About a quarter of those were measured as diffusivities, which we multiplied by our own heat capacities. For 19 oxide and nitride films the median was 0.8 too, but that range was 0.5 to 1.6, and it predicted the changes between one laboratory's films no better than assuming none. In–Zn and In–Ga–Zn oxides read 0.45 to 0.75, and no oxide of Hf or Zr could be checked. Other temperatures are nearly unchecked, and the cold values can be much lower still, as Si₃N₄'s was at 100 K.", "cautions": ["Some of these results are doubtful; see the notes after them."], "at_300_k_w_per_m_k": 0.778, "along_x_y_and_z_at_300_k_w_per_m_k": [0.784, 0.75, 0.8], "by_temperature_w_per_m_k": {"100 K": 0.374, "150 K": 0.519, "200 K": 0.633, "250 K": 0.717, "300 K": 0.778, "400 K": 0.855, "500 K": 0.899, "600 K": 0.925}, "notes_on_the_results": {"cautions": ["In this cell, some interpolated modes away from Γ are imaginary, and are left out."]}}, "dielectric_response": {"method": "Perturbation theory in r²SCAN+rVV10 by our DFT code, on a shifted 2×2×2 mesh, with the ions' part from the harmonic modes at Γ. One soft mode can dominate that part in a cell.", "known_error": "These weren't themselves checked against measurements. In 356 oxide cells both constants were a median 2% above those of a method in VASP, whose static constant erred by about 25% against measured oxides. That one was 1.6 to 1.8 times too high for five of nine films with much La or Zr, and only 0.4 to 0.6 of the four highest measured constants, those of Nb₂O₅, SrTa₂O₆, LaLuO₃ and a bismuth borate.", "electronic_dielectric_constant": 4.48, "static_dielectric_constant": 25.0, "mean_born_charges_e": {"Hf": 5.01, "O": -2.52, "Pb": 3.09, "Ta": 6.15, "Zr": 5.1}}, "run_times": ["r²SCAN+rVV10 relaxation, perturbation theory with a field and Allen–Feldman sums in our DFT code (99 atoms): 1,375 s on 16 vCPUs (Intel Xeon)."]}